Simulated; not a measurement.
{"formula": "C13H8CuF3N2Se", "space_group": "C2/m", "property": "orbital make-up of the electronic states", "method": {"name": "r²SCAN+rVV10, with Löwdin's projections of the states", "program": "our DFT code", "known_error": "In our tests on 61 crystals, our DFT code and VASP agreed within 0.05 eV on a centre and 1 point on a share nine times in ten, but another choice of orbitals often changes a share by 10 to 60% of itself, and typically moves a centre by 0.1 eV, or by 0.3 for an early metal's d and 0.7 for a metal's p."}, "notes": ["Our DFT code projects the states on free atoms' orbitals, made orthogonal by Löwdin's method, and our own script averages over energy, so counts and shares are approximate.", "A shell's centre is the mean energy of the middle 80% of its filled states, over all its element's atoms, and its marks are the means around their 10% and 90% points. Its count includes its share of the bonds, so a formally empty shell has one too.", "Energies are from the valence-band top, and states are counted down to −12 eV. A shell may have gaps between its marks, so its centre is a mean and needn't be a level. Weight in a distant band can pull a mark far out, and the centre too.", "The shares of the highest filled and the lowest empty state are means over any states that are degenerate with them. Those within 0.3 eV can differ, since a flatter band nearby can outweigh that state.", "The rest of the states lies in shells that aren't named, such as most elements' outer s, or in no orbital, as between the atoms. Most metals' empty p shells aren't projected on, so their neighbours' counts and shares take in part of that weight.", "These states are calculated without spin–orbit coupling, which would split Se 4p.", "The remaining notes are on the crystal's structure and ground state.", "r²SCAN+rVV10 puts Cu's and Ag's filled d levels too high, so such a compound's gap is typically 0.6 to 1.1 eV too narrow, and can close."], "caution": "Some of these results are doubtful; see the notes after them.", "values": {"filled_shells": {"N 2p": {"electrons_per_atom": 3.3, "centre_eV": -5.89, "lower_mark_eV": -9.2, "upper_mark_eV": -2.8}, "H 1s": {"electrons_per_atom": 0.6, "centre_eV": -7.32, "lower_mark_eV": -10.1, "upper_mark_eV": -4.9}, "Cu 3d": {"electrons_per_atom": 9.7, "centre_eV": -1.55, "lower_mark_eV": -3.6, "upper_mark_eV": -0.3}, "C 2p": {"electrons_per_atom": 2.4, "centre_eV": -6.47, "lower_mark_eV": -9.9, "upper_mark_eV": -3.0}, "Se 4p": {"electrons_per_atom": 4.5, "centre_eV": -3.11, "lower_mark_eV": -6.1, "upper_mark_eV": -0.4}, "F 2p": {"electrons_per_atom": 4.9, "centre_eV": -7.71, "lower_mark_eV": -11.0, "upper_mark_eV": -5.8}}, "shares_within_0.3_eV_of_the_valence_band_top_percent": {"Cu 3d": 65, "Se 4p": 18, "N 2p": 9, "C 2p": 2, "F 2p": 1, "H 1s": 1, "the rest": 5}, "shares_within_0.3_eV_of_the_conduction_band_bottom_percent": {"C 2p": 71, "N 2p": 21, "Cu 3d": 3, "Se 4p": 1, "the rest": 4}, "shares_of_the_highest_filled_state_percent": {"Cu 3d": 53, "Se 4p": 35, "N 2p": 4, "C 2p": 3, "F 2p": 1, "the rest": 3}, "shares_of_the_lowest_empty_state_percent": {"C 2p": 86, "N 2p": 11, "Cu 3d": 1, "the rest": 3}}, "structure": {"cell": {"a": 9.819, "b": 17.876, "c": 7.83, "beta": 114.78}, "sites": [["N", "8j", 0.0547, 0.1554, 0.8694], ["H", "8j", 0.056, 0.4117, 0.8846], ["H", "8j", 0.1342, 0.0996, 0.7005], ["H", "8j", 0.1577, 0.3399, 0.6886], ["H", "8j", 0.2066, 0.2138, 0.5815], ["Cu", "4g", 0, 0.0708, 0], ["C", "4i", 0.2407, 0, 0.4316], ["C", "8j", 0.0304, 0.3598, 0.9363], ["C", "8j", 0.0304, 0.2228, 0.9314], ["C", "8j", 0.0631, 0.2913, 0.867], ["C", "8j", 0.1163, 0.1542, 0.7473], ["C", "8j", 0.1289, 0.2882, 0.7383], ["C", "8j", 0.1562, 0.2192, 0.6802], ["Se", "4i", 0.2229, 0, 0.1742], ["F", "4i", 0.1079, 0, 0.4445], ["F", "8j", 0.1833, 0.4395, 0.4691]], "relaxed_in": "r²SCAN+rVV10", "starting_structure": "a measured one from the Crystallography Open Database"}, "ground_state": {"method": "r²SCAN+rVV10", "program": "our DFT code", "energy_above_hull_meV_per_atom": 297, "magnetic_order": "none"}, "notes_on_the_results": {"notes": ["What a shell has below the lowest energy that is counted, as in the 2s bands of N, O and F, is left out, so its count can be short. That limit may run through a band here, so the marks and centres of H 1s and F 2p may depend on it.", "The remaining notes are on the crystal's structure and ground state.", "Its volume ends 5% smaller than in the measured structure from which it began. The calculation leaves out thermal and zero-point expansion."]}, "run_times": {"this_property": ["Our DFT code, r²SCAN+rVV10 single point with density of states (56 atoms, 5×5×5 k-mesh, 9×9×9 k-mesh for the density of states): 4.5 min on 16 vCPUs (Intel Xeon)."]}}